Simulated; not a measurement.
{"formula": "HfAuZn2", "space_group": "P4/mmm", "property": "orbital make-up of the electronic states", "method": {"name": "r²SCAN, with Löwdin's projections of the states", "program": "our DFT code", "known_error": "In our tests on 61 crystals, our DFT code and VASP agreed within 0.05 eV on a centre and 1 point on a share nine times in ten, but another choice of orbitals often changes a share by 10 to 60% of itself, and typically moves a centre by 0.1 eV, or by 0.3 for an early metal's d and 0.7 for a metal's p."}, "notes": ["Our DFT code projects the states on free atoms' orbitals, made orthogonal by Löwdin's method, and our own script averages over energy, so counts and shares are approximate.", "A shell's centre is the mean energy of the middle 80% of its filled states, over all its element's atoms, and its marks are the means around their 10% and 90% points. Its count includes its share of the bonds, so a formally empty shell has one too.", "In our tests against measurement (in arXiv:1505.05245 and arXiv:2007.11150), r²SCAN put the d states of Zn and Cd 1.6 to 3.2 eV too high.", "Energies are from the Fermi level, and states are counted down to −12 eV, or −17 for Hf 5d and Zn 3d. A shell may have gaps between its marks, so its centre is a mean and needn't be a level. Weight in a distant band can pull a mark far out, and the centre too.", "Densities of states are of both spins, and are converged to about 5%, except beside narrow peaks and in dips. Those at the Fermi level are averaged over about 0.1 eV, so beside a steep edge they take in its tail.", "The rest of the states lies in shells that aren't named, such as most elements' outer s, or in no orbital, as between the atoms. Most metals' empty p shells aren't projected on, so their neighbours' counts and shares take in part of that weight.", "These states are calculated without spin–orbit coupling, which would split Au 5d and Hf 5d."], "structure": {"cell": {"a": 4.017, "c": 4.194}, "sites": [["Hf", "1a", 0, 0, 0], ["Au", "1c", 0.5, 0.5, 0], ["Zn", "2e", 0, 0.5, 0.5]], "relaxed_in": "r²SCAN", "starting_structure": "a calculated one from the Alexandria database"}, "values": {"filled_shells": {"Hf 5d": {"electrons_per_atom": 3.7, "centre_eV": -2.32, "lower_mark_eV": -6.5, "upper_mark_eV": -0.2}, "Au 5d": {"electrons_per_atom": 9.6, "centre_eV": -5.24, "lower_mark_eV": -6.5, "upper_mark_eV": -3.8}, "Zn 3d": {"electrons_per_atom": 10.0, "centre_eV": -7.3, "lower_mark_eV": -7.7, "upper_mark_eV": -6.7}}, "states_at_the_fermi_level_per_eV_per_atom": 0.59, "mean_states_per_eV_per_atom_in_ranges_from_the_fermi_level": {"−1.5 to 0 eV": 0.55, "−0.3 to 0 eV": 0.61, "0 to 0.3 eV": 0.66, "0 to 1.5 eV": 0.42}, "shares_at_the_fermi_level_percent": {"Hf 5d": 67, "Au 5d": 7, "Zn 3d": 1, "the rest": 25}, "states_at_the_fermi_level_per_eV_per_atom_of_its_element": {"Hf 5d": 1.59, "Au 5d": 0.16, "Zn 3d": 0.015}}, "ground_state": {"method": "r²SCAN", "program": "our DFT code", "energy_above_hull_meV_per_atom": 109, "magnetic_order": "none"}, "repeats": [{"of": "the analysis of the shells", "report": ["Our own script projected VASP's r²SCAN states of our DFT code's structure on free atoms' orbitals, made orthogonal by Löwdin's method, so counts and shares are approximate.", "Filled states per atom, of the shells that this analysis covers, with their centre, and in brackets their mean energies around the 10% and the 90% mark: Hf 5d, 3.7 electrons at −2.28 eV (−6.45 to −0.23); Au 5d, 9.6 electrons at −5.26 eV (−6.51 to −3.82); Zn 3d, 10.0 electrons at −7.30 eV (−7.65 to −6.68).", "Energies are from the Fermi level, and states are counted down to −12 eV, or −17 for Hf 5d and Zn 3d. A shell may have gaps between its marks, and a little weight in a distant band can pull either one far out."]}, {"of": "the analysis of the Fermi level", "report": ["Our own script projected VASP's r²SCAN states of our DFT code's structure on free atoms' orbitals, made orthogonal by Löwdin's method, so counts and shares are approximate.", "States at the Fermi level, per eV and per atom of each element: Hf 5d 1.598, Au 5d 0.153 and Zn 3d 0.014. So the states there are 67% Hf 5d, 6% Au 5d, 1% Zn 3d and 25% in other orbitals.", "All the states, of both spins, per eV and atom: 0.593 at the Fermi level. Below it they average 0.609 over 0.3 eV and 0.550 over 1.5 eV, and above it 0.668 and 0.418.", "Within 1.5 eV of the Fermi level, and averaged over about 0.1 eV, that density is highest (0.68) at +0.20 eV, and stays above half of that from −2.33 to +0.88 eV, which reaches beyond those 1.5 eV. It is lowest (0.26) at the upper end of that range."]}], "notes_on_the_results": {"notes": ["Within 1.5 eV of the Fermi level the density of states, per eV and atom and averaged over about 0.1 eV, is highest (0.68) at +0.20 eV. It stays above half of that from −2.33 to +0.83 eV, which reaches beyond those 1.5 eV. Within 1.5 eV of the Fermi level it is lowest (0.26) at the upper end of that range."]}, "run_times": {"this_property": ["Our DFT code, r²SCAN single point with density of states (4 atoms, 9×9×9 k-mesh, 16×16×16 k-mesh for the density of states): 42 s on 4 vCPUs (Intel Xeon)."]}}